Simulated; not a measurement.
{"formula": "CuNi3S8", "space_group": "R-3", "property": "magnetic ground state among collinear orders", "method": {"name": "r²SCAN", "program": "dft", "known_error": "On metals of V to Ni other than oxides and halides in our tests, it told rightly whether a magnet has a net moment or is an antiferromagnet in 82 of 96, made strong magnets' net moments 14% too large on average, and gave moments to 13 of 22 that have no magnetic order. Its competing phases and elements may have used any of our builds. Put on one zero, their energies agreed within 0.13 meV per atom in nine of ten, but about one magnetic run in fifty ended in another state."}, "notes": ["The moments are spins alone, and a site's is that within a sphere whose radius is about 0.4 of its atom's shortest bond.", "A label such as S1 counts that element's sites, in the structure's order.", "The polarisation is averaged over about 0.1 eV.", "Moments that are too large can reverse the polarisation's sign, as they do in iron.", "In our tests r²SCAN made most magnetic metals' net moments too large, a few by over half. A weak moment can be several times too large, and even a large one may not be real.", "Without a U, r²SCAN can turn an insulating sulfide or selenide with moments into a metal, as r²SCAN did GaV₄S₈ in our tests, though most such metals had no gap in HSE06 either."], "caution": "Some of these results are doubtful; see the notes after them.", "values": {"magnetic_order": "ferrimagnetic", "kind_of_order_is_decided_in_this_method": false, "net_moment_μB_per_formula_unit": 1.56, "magnetisation_T": 0.098, "site_moments_μB": {"Cu": -0.04, "Ni": [1.25, -1.24], "S1": 0.05, "S2": [0.07, 0.0]}, "spin_polarisation_at_fermi_level_percent": 50, "list_of_orders": [{"order": "the ground state's order (spins opposed in 2/3 of the Ni–Ni pairs at 4.04 Å and none at 5.71 Å)", "energy_meV_per_magnetic_atom": -45}, {"order": "spins opposed in half of the Ni–Ni pairs at 4.04 Å and 2/3 at 5.71 Å", "energy_meV_per_magnetic_atom": -6.1}, {"order": "parallel spins", "energy_meV_per_magnetic_atom": 0}, {"order": "spins opposed in half of the Ni–Ni pairs at 4.04 Å and all at 5.71 Å", "energy_meV_per_magnetic_atom": 0.7}]}, "structure": {"cell": {"a": 8.074, "c": 9.856}, "sites": [["Cu", "3a", 0, 0, 0], ["Ni", "9e", 0.5, 0, 0], ["S", "6c", 0, 0, 0.3946], ["S", "18f", 0.027, 0.2665, 0.8664]], "relaxed_in": "r²SCAN", "starting_structure": "a calculated one from the Materials Project"}, "ground_state": {"method": "r²SCAN", "program": "dft", "energy_above_hull_meV_per_atom": 5}, "notes_on_the_results": {"notes": ["By their coarse meshes of k-points, the list's energies can be several meV off.", "The magnetic order is undecided, since most of the net moment is that of Ni spins, alone or in chains or layers, on which the other spins' couplings largely cancel, and no order was obtained that differs only in that these alternate. The values are for the one that ends lowest. Spins are opposed in 2/3 of the Ni–Ni pairs at 4.03 Å and in none at 5.70 Å.", "This is the lowest state found from six collinear starts. The list's distances and energies, per Ni, are from rougher runs with fewer k-points, on the structure relaxed from parallel spins. With the two compared states relaxed and with the full k-points, this state lies 47 meV per Ni below parallel spins. The list leaves out further states, from +5.9 up.", "By our own fit to the orders' energies, the Ni–Ni pairs at 4.04 Å favour opposed spins, yet this order has 1/3 of them parallel. So a non-collinear order, which this search leaves out, is likely to be lower.", "In its magnetic order, a distortion strains the crystal by up to 0.3%, which is averaged out in the structure that is given."]}}